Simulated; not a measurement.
{"formula": "Tl2NiAs2O6", "space_group": "P-1", "property": "relaxed structure and formation energy", "method": {"name": "r²SCAN+U+rVV10 (U = 2.4 eV on Ni)", "program": "our DFT code", "known_error": "On oxides and halides with a U in our tests, it missed measured formation enthalpies by 0.03 eV per atom and volumes by 2% on average. Its competing phases and elements may have used any of our builds. Put on one zero, their energies agreed within 0.13 meV per atom in nine of ten, but about one magnetic run in fifty ended in another state."}, "notes": ["A learned potential took the relaxation's first steps, and DFT finished it. No distortion of lower symmetry was looked for, except any that an order of spins or orbitals brings, so the crystal may be unstable against one.", "The values with spin–orbit coupling rest on a further run, with no atom moved and the spins started along c. All the others leave it out. In our tests on six compounds, our DFT code and VASP differed by 0.01 eV per atom on average in the coupling's effect on the formation energy.", "The hull is built from a list of measured and predicted phases of these elements, in the same method. Most of those were relaxed by a learned potential and then loosely by DFT, which in a few left the potential's cell as it was.", "The energies of the metals with a U, and of O₂, F₂ and Cl₂, each have a shift that is fitted to measured formation enthalpies.", "A label such as O1 counts that element's sites, in the structure's order.", "The formation energy is relative to hcp Tl, Ni's fitted energy, grey As and O₂'s fitted energy.", "Our list of phases has no other structure of this formula, so none was compared.", "Its gap is called direct or indirect in the zone of the magnetic cell, which is twice as large as the crystal's primitive cell and folds its bands.", "In our tests on oxides of divalent Mn or Ni, the gap in r²SCAN with a U was mostly too narrow, by up to 1.8 eV.", "r²SCAN+U+rVV10 can choose the wrong magnetic order, or give one to a crystal that really has none.", "With a U, an order of the d orbitals can distort a crystal far more than it really does."], "caution": "Some of these results are doubtful; see the notes after them.", "values": {"formation_energy_eV_per_atom": -1.132, "energy_above_hull_meV_per_atom": 168, "band_gap_eV": 2.3, "gap_is_direct": false, "least_direct_gap_eV": 2.32, "density_g_per_cm3": 6.51, "volume_Å3_per_atom": 16.55, "magnetic_order": "antiferromagnetic", "kind_of_order_is_decided_in_this_method": true, "net_moment_μB_per_formula_unit": 0.0, "formation_energy_with_spin_orbit_eV_per_atom": -1.099, "band_gap_with_spin_orbit_eV": 2.3, "dimensions_of_bonding": 3, "is_polar": false, "nearest_neighbours_Å": {"As–O": 1.68, "Ni–O": 1.91, "Tl–O": 2.6}, "neighbours": {"Tl": "5 O at 2.60 to 3.01 Å [1 more O at 3.19 Å]", "Ni": "4 O (2 at 1.91 and 2 at 1.99 Å) [NiO₄ square]", "As": "3 O (1 at 1.68, 1 at 1.69 and 1 at 1.71 Å) and 1 As at 2.45 Å", "O1": "1 As at 1.71 Å, 1 Ni at 1.91 Å (As–O–Ni 127°) and 1 Tl at 2.91 Å", "O2": "1 As at 1.68 Å and 3 Tl (1 at 2.60, 1 at 2.77 and 1 at 3.01 Å)", "O3": "1 As at 1.69 Å, 1 Ni at 1.99 Å (As–O–Ni 121°) and 1 Tl at 2.82 Å"}, "shortest_distances_of_other_pairs_Å": {"Tl–Tl": 3.54, "Tl–Ni": 3.89}, "lowest_mixture_of_other_formulas": [{"formula": "Tl3AsO4", "space_group": "P6_3", "share_of_atoms": 0.364, "formation_energy_eV_per_atom": -1.228, "structure_is_from": "the Materials Project"}, {"formula": "NiAs2O4", "space_group": "P4_2/mbc", "share_of_atoms": 0.318, "formation_energy_eV_per_atom": -1.341, "structure_is_from": "the Materials Project"}, {"formula": "TlNiAsO4", "space_group": "R-3", "share_of_atoms": 0.318, "formation_energy_eV_per_atom": -1.342, "structure_is_from": "OQMD"}], "energy_above_that_mixture_meV_per_atom": 168}, "structure": {"cell": {"a": 5.131, "b": 6.192, "c": 6.551, "alpha": 111.45, "beta": 107.33, "gamma": 92.65}, "sites": [["Tl", "2i", 0.2094, 0.6976, 0.4508], ["Ni", "1a", 0, 0, 0], ["As", "2i", 0.4894, 0.2865, 0.94], ["O", "2i", 0.1685, 0.734, 0.0121], ["O", "2i", 0.2965, 0.1541, 0.6563], ["O", "2i", 0.3704, 0.202, 0.1185]], "relaxed_in": "r²SCAN+U+rVV10 (U = 2.4 eV on Ni)", "before_relaxation": {"source": "a calculated one from the Alexandria database", "space_group": "C2/m", "cell": {"a": 12.444, "b": 5.493, "c": 6.282, "beta": 110.31}, "sites": [["Tl", "4i", 0.2341, 0, 0.7156], ["Ni", "2a", 0, 0, 0], ["As", "4i", 0.4803, 0, 0.2905], ["O", "4i", 0.3352, 0, 0.1562], ["O", "8j", 0.052, 0.2461, 0.2455]]}}, "notes_on_the_results": {"notes": ["The crystal's relaxation began in space group C2/m with 11 atoms in the primitive cell, and didn't keep that symmetry.", "Through its 5 O, Tl shares edges with 2 Tl and 1 As, and corners with 2 Tl (Tl–O–Tl 125°), 2 Ni and 3 As. Through its 4 O, Ni shares corners with 4 Tl and 4 As. Through its 3 O, As shares an edge with 1 Tl, and corners with 3 Tl and 2 Ni.", "Occupations of the d shells' natural orbitals, out of 1 for each spin, with U = 2.4 eV on Ni: Ni, majority 1.00 × 3, 0.99, 0.98 and minority 1.00, 0.99, 0.97, 0.20, 0.07.", "The electrons with a U may settle in several states, and this is the lowest that a search found in this cell. The orbitals with a U have less symmetry than the starting structure, and the atoms were free to follow."]}, "run_times": {"relaxation_and_ground_state": ["The learned potential PET-OMat, first guess at the structure, which DFT may not use (11 atoms): 6 s on 4 vCPUs (AMD EPYC).", "Our DFT code, r²SCAN+U+rVV10 single point, 12 runs (11 atoms): from 9 s (36 k-points, light settings) to 54 s (48 k-points, spin-polarised) on 4 vCPUs (Intel Xeon), summing to 4.2 min.", "Our DFT code, r²SCAN+U+rVV10 single point, 20 runs (spin-polarised): from 4 s (22 atoms, 18 k-points, light settings) to 26 s (22 atoms, 48 k-points, light settings) on 16 vCPUs, summing to 4.0 min.", "Our DFT code, r²SCAN+U+rVV10 search for the lowest filling of the orbitals, 3 runs (spin-polarised, light settings): from 39 s (22 atoms, 8 k-points) to 8.7 min (11 atoms, 18 k-points) on 4 vCPUs (Intel Xeon), summing to 18 min.", "Our DFT code, r²SCAN+U+rVV10 relaxation, 7 runs: from 9 s (11 atoms, 60 k-points, 12 steps) to 74 s (11 atoms, 60 k-points, spin-polarised, 15 steps) on 16 vCPUs, summing to 4.2 min.", "Our DFT code, r²SCAN+U+rVV10 single point with band energies, 5 runs (22 atoms, spin-polarised): from 20 s (120 k-points, bands at 15 k-points) to 95 s (120 k-points, bands at 60 k-points) on 16 vCPUs (Intel Xeon), summing to 3.4 min.", "Our DFT code, r²SCAN+U+rVV10+SOC single point with band energies (22 atoms, 18 k-points, bands at 14 k-points): 65 s on 16 vCPUs (Intel Xeon).", "Together these used 4.9 vCPU-hours."]}}